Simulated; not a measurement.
{"formula": "BaReH9", "space_group": "P6_3/mmc", "property": "band gap", "method": {"name": "HSE06, without phonons or spin–orbit coupling, but for the values that name the coupling", "program": "dft"}, "notes": ["The change that spin–orbit coupling makes to the gap is from HSE06 made self-consistent with it."], "values": {"band_gap_eV": 5.03, "gap_type": "direct", "valence_top_at": "Γ", "conduction_bottom_at": "Γ", "least_direct_gap_eV": 5.03, "band_gap_with_spin_orbit_eV": 4.75, "least_direct_gap_with_spin_orbit_eV": 4.75}, "structure": {"cell": {"a": 5.202, "c": 9.664}, "sites": [["Ba", "2a", 0, 0, 0], ["Re", "2c", "1/3", "2/3", 0.25], ["H", "6h", 0.1493, 0.2986, 0.25], ["H", "12k", 0.4672, 0.9344, 0.1262]], "relaxed_in": "r²SCAN", "starting_structure": "a calculated one from the Materials Project"}, "ground_state": {"method": "r²SCAN", "program": "dft", "energy_above_hull_meV_per_atom": 0, "band_gap_eV": 4.32, "band_gap_with_spin_orbit_eV": 4.07, "magnetic_order": "none"}, "notes_on_the_results": {"on_the_method": {"known_error": "In our tests on crystals other than halides to which it gave 4 to 6 eV, HSE06 missed 14 measured band gaps by 0.4 eV on average, nearly always too narrow, and 28 edges of absorption by as much, either way."}}, "run_times": {"this_property": ["HSE06 single point with band energies (22 atoms, 32 k-points, bands at 1 k-point): 14 s on 16 vCPUs (AMD EPYC).", "HSE06 single point (22 atoms, 32 k-points): 10 s on 16 vCPUs (AMD EPYC).", "HSE06+SOC single point (22 atoms, 32 k-points): 51 s on 16 vCPUs (AMD EPYC).", "Together these used 20 vCPU-minutes."]}}